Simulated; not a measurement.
{"formula": "SrSbS3", "space_group": "Pnma", "property": "Mössbauer parameters", "of": {"nucleus": "121Sb"}, "method": {"name": "r²SCAN", "program": "dft", "known_error": "In our tests its isomer shifts missed 16 measured ones by 0.5 mm/s on average, and its quadrupole couplings missed 83 measured ones of various elements, three of them Sb's, by 10% in the median."}, "notes": ["The parameters are for atoms at rest. Velocities are for the γ ray of 37.13 keV. The coupling is eQVzz, for the ground level's tabulated quadrupole moment Q of −543 mb (Stone, IAEA, INDC(NDS)-0833, 2021).", "The isomer shift is against InSb, from the density at the nucleus by a straight line that is fitted to the measured shifts of 16 sites. In our tests that line put InSb itself at +0.47 mm/s, and not at zero. How well it ranks similar crystals hasn't been tested.", "Spin–orbit coupling is left out, which can move the gradients at and beside Sb. In our tests it moved some heavy elements' by next to nothing, and Bi's in Bi₂Se₃ by over half."], "values": {"sites": {"Sb": {"isomer_shift_mm_per_s": -4.01, "quadrupole_coupling_mm_per_s": 3.26, "Vzz_1e21_V_per_m2": -7.43, "asymmetry": 0.04, "Vzz_axis": "towards a neighbouring S"}}}, "structure": {"cell": {"a": 8.065, "b": 4.016, "c": 14.415}, "sites": [["Sr", "4c", 0.0898, 0.25, 0.1755], ["Sb", "4c", 0.3315, 0.25, 0.936], ["S", "4c", 0.1916, 0.25, 0.7833], ["S", "4c", 0.3547, 0.25, 0.5003], ["S", "4c", 0.4695, 0.25, 0.1147]], "relaxed_in": "r²SCAN", "starting_structure": "a calculated one from the Alexandria database"}, "ground_state": {"method": "r²SCAN", "program": "dft", "energy_above_hull_meV_per_atom": 68, "magnetic_order": "none"}, "notes_on_the_results": {"notes": ["By Löwdin's projections, Sb's valence shell holds 1.70 s and 2.36 p electrons, of which the p orbital along the axis of Vzz holds 0.80 electrons, and the two across it 0.78 each on average. These counts move charge from anions to cations, so they compare only between sites with like neighbours, and to about 0.03 electron. In our tests an imbalance of under 0.2 electron followed the gradient poorly. In a few test crystals an s electron was worth about −19 mm/s of shift, and a p electron +1."]}, "run_times": {"this_property": ["r²SCAN single point with electric field gradients, 2 runs (20 atoms): 7 s (198 k-points) and 26 s (384 k-points) on 16 vCPUs.", "r²SCAN single point (20 atoms, 198 k-points): 30 s on 16 vCPUs (Intel Xeon).", "Together these used 17 vCPU-minutes."]}}